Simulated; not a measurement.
{"formula": "PdZn3", "space_group": "Pmmn", "property": "optical response and colour of a metal", "method": {"name": "r²SCAN", "program": "dft", "known_error": "In our tests on 21 metals, its reflectance near 633 nm missed the measured one by 4 percentage points in the median, but by 19 to 28 in copper, TiN and AuAl₂, and in an earlier test by 38 in VN."}, "notes": ["The spectrum is that of independent particles, without local fields or spin–orbit coupling. The free electrons' damping isn't calculated, but taken as 0.1 eV. The transitions between bands are smeared by 0.1 eV, and their lifetimes, which would smooth peaks and dips, are left out.", "A reflectance is a flat surface's at normal incidence, and the colour is that of its mirror reflection in daylight. They and ε are means over polarisations. The film is free-standing and has that mean ε, and the sunlight is AM1.5G. The sphere is far smaller than the wavelength, and a value for a range is a mean over photon energy. The dip is the lowest clear local minimum from 390 to 750 nm, and its place is only rough.", "The lowest plasmon is taken as the first energy at which ε₁ rises through zero with an ε₂ under 2, or under 5 if that zero is sharp. The strongest peak of energy loss can lie far higher. Over 8 eV ε₁ often grazes zero, so the plasmon can be many eV wide, and another zero could have counted. Its energy hasn't been tested against measurement."], "caution": "The crystal's structure or ground state is in some doubt; see the notes after the results.", "structure": {"origin_choice": 2, "cell": {"a": 4.339, "b": 5.298, "c": 4.827}, "sites": [["Pd", "2a", 0.25, 0.25, 0.1576], ["Zn", "2b", 0.25, 0.75, 0.155], ["Zn", "4e", 0.25, 0.0028, 0.6582]], "relaxed_in": "r²SCAN", "starting_structure": "a calculated one from the Open Quantum Materials Database"}, "values": {"unscreened_plasma_energy_of_free_electrons_eV": 7.56, "least_unscreened_plasma_energy_over_polarisations_eV": 6.58, "polarisation_of_plasmon_and_onset": "along a", "lowest_plasmon_eV": 12.16, "interband_onset_eV": null, "reflectance_percent": {"450 nm": 41, "550 nm": 67, "633 nm": 75, "650 nm": 76}, "permittivity_at_633_nm": {"ε1": -14, "ε2": 12}, "dip_in_reflectance": {"wavelength_nm": 440, "reflectance_percent": 40}, "interband_ε2": {"0.5 eV": 48, "0.75 eV": 24, "1 eV": 22, "1.25 eV": 22, "1.5 eV": 22, "2 eV": 11, "3 eV": 13, "5 eV": 6.0}, "plasmonic_quality_−ε1/ε2_at_633_nm": 1.2, "colour_CIELAB": {"L*": 85, "a*": 0, "b*": 22, "C*": 22}, "sunlight_absorbed_by_an_opaque_piece_percent": 27, "daylight_through_a_10_nm_film_percent": 38, "width_of_hyperbolic_range_eV": 0.0, "absorption_of_a_small_sphere_in_water_um2_per_um3": {"400 to 700 nm": 23, "700 to 1350 nm": 2.8}, "mean_interband_ε2_from_800_to_2500_nm": 25}, "ground_state": {"method": "r²SCAN", "program": "dft", "energy_above_hull_meV_per_atom": 12, "magnetic_order": "none"}, "notes_on_the_results": {"notes": ["The free electrons' plasma energy is 7.56 eV (9.0 along a, 6.9 along b and 6.6 along c). The plasmon is given for light polarised along a, where the crystal conducts best. With the transitions between bands, the lowest plasmon lies at 12.16 eV, where that polarisation's ε₁ rises through zero and ε₂, with the free electrons' part, is 1.5.", "Up to 8 eV, the mean ε₂ of the transitions between bands has a local peak of 14 at 3.2 eV. For light polarised along a, the ε₂ of the transitions between bands is already over 1 at 0.3 eV, the lowest energy that is looked at, so no onset is given. A clear window, in which it stays under 1 just above the plasmon, is looked for only where the plasmon lies under 5 eV.", "At 633 nm, by axis, ε is −12 + 6.2i along a, −18 + 14i along b and −13 + 16i along c. Depending on the polarisation, it reflects 79% along a, 78% along b and 69% along c, a contrast of 10 points.", "Between 0.5 and 5 eV, a small sphere of it in water absorbs with its most prominent peak at 2.66 eV, where its cross-section for each volume is 36 μm² per μm³ and ε is −3.9 + 5.2i for the polarisation that absorbs most. By 5 eV that cross-section has risen further, to 90. The sphere's plasmon needs ε₁ near −3.5 and a small ε₂.", "From 2.55 eV to 3.11 eV, ε₁ is negative for one polarisation and positive for another. But to count as hyperbolic it has to be larger in size than ε₂ in both, and no such range is 0.05 eV wide. Within that stretch it comes nearest at 2.68 eV, where ε is −1.9 + 8.1i along a, −3.4 + 5.2i along b and 3.7 + 10i along c.", "The remaining notes are on the crystal's structure and ground state.", "The crystal lies 12 meV per atom above another structure of this formula, one from the Materials Project in space group I4/mmm."]}, "run_times": {"this_property": ["r²SCAN single point with independent-particle optics (8 atoms, 560 k-points, 280-point k-mesh for the optics, 101 bands, k·p interpolation between the k-points): 2.1 min on 4 vCPUs (Intel Xeon)."]}}